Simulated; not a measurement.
{"formula": "Hg3Tl6Se2S", "space_group": "C2/m", "property": "orbital make-up of the electronic states", "method": {"name": "r²SCAN+rVV10, with Löwdin's projections of the states", "program": "our DFT code", "known_error": "In our tests on 61 crystals, our DFT code and VASP agreed within 0.05 eV on a centre and 1 point on a share nine times in ten, but another choice of orbitals often changes a share by 10 to 60% of itself, and typically moves a centre by 0.1 eV, or by 0.3 for an early metal's d and 0.7 for a metal's p."}, "notes": ["Our DFT code projects the states on free atoms' orbitals, made orthogonal by Löwdin's method, and our own script averages over energy, so counts and shares are approximate.", "A shell's centre is the mean energy of the middle 80% of its filled states, over all its element's atoms, and its marks are the means around their 10% and 90% points. Its count includes its share of the bonds, so a formally empty shell has one too.", "Energies are from the Fermi level, and states are counted down to −17 eV. A shell may have gaps between its marks, so its centre is a mean and needn't be a level. Weight in a distant band can pull a mark far out, and the centre too.", "Densities of states are of both spins, and are converged to about 5%, except beside narrow peaks and in dips. Those at the Fermi level are averaged over about 0.1 eV, so beside a steep edge they take in its tail.", "The rest of the states lies in shells that aren't named, such as most elements' outer s, or in no orbital, as between the atoms. Most metals' empty p shells aren't projected on, so their neighbours' counts and shares take in part of that weight.", "These states are calculated without spin–orbit coupling, which would split Hg 5d, Se 4p and Tl 6p."], "caution": "The crystal's structure or ground state is in some doubt; see the notes after the results.", "structure": {"cell": {"a": 7.995, "b": 13.829, "c": 6.989, "beta": 112.36}, "sites": [["Hg", "2a", 0, 0, 0], ["Hg", "4g", 0, 0.3259, 0], ["Tl", "4i", 0.254, 0, 0.7316], ["Tl", "8j", 0.2357, 0.3383, 0.7229], ["Se", "4h", 0, 0.1648, 0.5], ["S", "2d", 0, 0.5, 0.5]], "relaxed_in": "r²SCAN+rVV10", "starting_structure": "a calculated one from the Alexandria database"}, "values": {"filled_shells": {"Hg 5d": {"electrons_per_atom": 9.9, "centre_eV": -7.47, "lower_mark_eV": -7.9, "upper_mark_eV": -7.1}, "Tl 6s": {"electrons_per_atom": 1.8, "centre_eV": -5.66, "lower_mark_eV": -7.9, "upper_mark_eV": -1.6}, "Tl 6p": {"electrons_per_atom": 1.3, "centre_eV": null, "lower_mark_eV": null, "upper_mark_eV": -1.6}, "Se 4p": {"electrons_per_atom": 4.5, "centre_eV": -2.72, "lower_mark_eV": -6.1, "upper_mark_eV": -1.2}, "S 3p": {"electrons_per_atom": 4.6, "centre_eV": -2.97, "lower_mark_eV": -6.3, "upper_mark_eV": -1.3}}, "states_at_the_fermi_level_per_eV_per_atom": 0.044, "mean_states_per_eV_per_atom_in_ranges_from_the_fermi_level": {"−1.5 to 0 eV": 0.24, "−0.3 to 0 eV": 0.022, "0 to 0.3 eV": 0.095, "0 to 1.5 eV": 0.4}, "shares_at_the_fermi_level_percent": {"Tl 6p": 55, "Tl 6s": 15, "Se 4p": 8, "S 3p": 4, "the rest": 18}, "states_at_the_fermi_level_per_eV_per_atom_of_its_element": {"Hg 5d": 0.0, "Tl 6s": 0.013, "Tl 6p": 0.048, "Se 4p": 0.02, "S 3p": 0.023}}, "ground_state": {"method": "r²SCAN+rVV10", "program": "our DFT code", "energy_above_hull_meV_per_atom": 48, "magnetic_order": "none"}, "notes_on_the_results": {"notes": ["Part of Tl 6p lies far down, among the s bands, which pull its lower mark down to −11.2 eV, and can pull its centre too, which comes out at −4.25 eV, so neither is given as a value.", "Within 1.5 eV of the Fermi level the density of states, per eV and atom and averaged over about 0.1 eV, is highest (0.62) at +1.00 eV. Within 1.5 eV of the Fermi level it is lowest (0.021) at −0.15 eV.", "The remaining notes are on the crystal's structure and ground state.", "The crystal's relaxation moved far from the starting structure."]}, "run_times": {"this_property": ["Our DFT code, r²SCAN+rVV10 single point with density of states (12 atoms, 6×6×6 k-mesh, 10×10×10 k-mesh for the density of states): 52 s on 16 vCPUs (AMD EPYC)."]}}